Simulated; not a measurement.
{"formula": "Rb2KUTe4", "space_group": "P2/m", "property": "relaxed structure and formation energy", "method": {"name": "r²SCAN+rVV10", "program": "dft", "known_error": "On compounds of Pa to Cm in our tests, with or without rVV10, it missed over 50 measured formation enthalpies by 0.07 to 0.08 eV per atom and 147 volumes by 2.2% on average. Its competing phases and elements may have used any of our builds. Put on one zero, their energies agreed within 0.13 meV per atom in nine of ten, but about one magnetic run in fifty ended in another state."}, "notes": ["A learned potential took the relaxation's first steps, and DFT finished it. No distortion of lower symmetry was looked for, except any that an order of spins or orbitals brings, so the crystal may be unstable against one.", "The values with spin–orbit coupling rest on a further run, with no atom moved and the spins started along c. All the others leave it out. With Pa to Cm we haven't tested the coupling's effect on the formation energy against measurement, and it can differ much between functionals and between programs.", "The hull is built from a list of measured and predicted phases of these elements, in the same method. Most of those were relaxed by a learned potential and then loosely by DFT, which in a few left the potential's cell as it was.", "In our tests the cohesive energies of Th to Cm missed by up to 1 eV per atom.", "A label such as Rb1 counts that element's sites, in the structure's order.", "The formation energy is relative to bcc Rb, bcc K, α-U and trigonal Te.", "Our list of phases has no other structure of this formula, so none was compared.", "A partly filled 5f shell has several states in r²SCAN, and a calculation can end in one that is up to 0.1 eV per atom above the lowest, with another gap and another ranking of the magnetic orders.", "The moments on uranium are the spins alone, without the orbital moment, which opposes the spin and is usually as large or larger. The real moments on uranium, and their order, may be quite different, or they may vanish.", "Uranium has no stable isotope, so this crystal is radioactive.", "Its gap is called direct or indirect in the zone of the magnetic cell, which is twice as large as the crystal's primitive cell and folds its bands.", "r²SCAN+rVV10 can choose the wrong magnetic order, or give one to a crystal that really has none."], "caution": "Some of these results are doubtful; see the notes after them.", "structure": {"cell": {"a": 8.399, "b": 4.654, "c": 8.667, "beta": 107.26}, "sites": [["Rb", "1a", 0, 0, 0], ["Rb", "1e", 0.5, 0.5, 0], ["K", "1f", 0, 0.5, 0.5], ["U", "1g", 0.5, 0, 0.5], ["Te", "2m", 0.2808, 0, 0.7068], ["Te", "2n", 0.2966, 0.5, 0.3024]], "relaxed_in": "r²SCAN+rVV10", "before_relaxation": {"source": "a calculated one from the Alexandria database", "space_group": "P2/m", "cell": {"a": 8.568, "b": 4.689, "c": 8.794, "beta": 107.43}, "sites": [["Rb", "1a", 0, 0, 0], ["Rb", "1e", 0.5, 0.5, 0], ["K", "1f", 0, 0.5, 0.5], ["U", "1g", 0.5, 0, 0.5], ["Te", "2m", 0.2851, 0, 0.7033], ["Te", "2n", 0.3009, 0.5, 0.3057]]}}, "values": {"formation_energy_eV_per_atom": -1.116, "energy_above_hull_meV_per_atom": 57, "cohesive_energy_eV_per_atom": 3.44, "band_gap_eV": 0.35, "gap_is_direct": false, "least_direct_gap_eV": 0.51, "density_g_per_cm3": 4.92, "volume_Å3_per_atom": 40.44, "magnetic_order": "antiferromagnetic", "kind_of_order_is_decided_in_this_method": true, "net_moment_μB_per_formula_unit": 0.0, "formation_energy_with_spin_orbit_eV_per_atom": -1.13, "band_gap_with_spin_orbit_eV": 0.3, "dimensions_of_bonding": 3, "is_polar": false, "nearest_neighbours_Å": {"U–Te": 2.93, "K–Te": 3.42, "Rb–Te": 3.53}, "neighbours": {"Rb1": "6 Te (4 at 3.82 and 2 at 3.95 Å) [RbTe₆ octahedron, angles 75 to 105°]", "Rb2": "6 Te at 3.53 Å [RbTe₆ octahedron, angles 74 to 106°]", "K": "6 Te at 3.42 Å [KTe₆ octahedron, angles 77 to 103°]", "U": "6 Te (2 at 2.93 and 4 at 3.09 Å) [UTe₆ octahedron, angles 82 to 98°]", "Te1": "1 U at 2.93 Å, 2 K at 3.42 Å and 3 Rb (2 at 3.53 and 1 at 3.95 Å)", "Te2": "2 U at 3.09 Å (98° apart), 1 K at 3.42 Å and 3 Rb (1 at 3.53 and 2 at 3.82 Å)"}, "lowest_mixture_of_other_formulas": [{"formula": "K2UTe3", "space_group": "C2/m", "share_of_atoms": 0.375, "formation_energy_eV_per_atom": -1.228, "structure_is_from": "the Materials Project"}, {"formula": "Rb2UTe3", "space_group": "C2/m", "share_of_atoms": 0.375, "formation_energy_eV_per_atom": -1.212, "structure_is_from": "the Materials Project"}, {"formula": "Rb2Te2", "space_group": "Pbam", "share_of_atoms": 0.25, "formation_energy_eV_per_atom": -1.033, "structure_is_from": "the Materials Project"}], "energy_above_that_mixture_meV_per_atom": 57}, "notes_on_the_results": {"notes": ["Through its 6 Te, U shares edges with 2 U. That count leaves out Rb and K.", "Spin–orbit coupling changes the gap by at most a third, and on average narrows the direct gaps by under a third of the least one, so the bands are taken not to be inverted by it.", "In r²SCAN+rVV10, a gap as narrow as this crystal's is often half the real one, or less."]}, "run_times": {"relaxation_and_ground_state": ["The learned potential PET-OMat, first guess at the structure, which DFT may not use (8 atoms): 8 s on 4 vCPUs (AMD EPYC).", "r²SCAN+rVV10 single point, 2 runs (8 atoms): 38 s (144 k-points, light settings) and 48 s (32 k-points, spin-polarised) on 4 vCPUs (Intel Xeon).", "r²SCAN+rVV10 single point, 12 runs (spin-polarised, light settings): from 13 s (8 atoms, 144 k-points) to 38 s (16 atoms, 72 k-points) on 16 vCPUs, summing to 5.3 min.", "r²SCAN+rVV10 relaxation, 5 runs (spin-polarised): from 2.0 min (8 atoms, 60 k-points, 7 steps) to 6.3 min (16 atoms, 144 k-points, 4 steps) on 16 vCPUs (Intel Xeon), summing to 16 min.", "r²SCAN+rVV10 single point with band energies, 3 runs (16 atoms, spin-polarised): from 22 s (3×3×3 k-mesh, bands at 12 k-points) to 97 s (144 k-points, bands at 88 k-points) on 16 vCPUs, summing to 3.0 min.", "r²SCAN+rVV10+SOC single point with band energies, 2 runs (16 atoms, 3×3×3 k-mesh): 59 s (with a search for the band edges over many further k-points) and 82 s (bands at 12 k-points) on 16 vCPUs (Intel Xeon).", "Together these used 7.1 vCPU-hours."]}}